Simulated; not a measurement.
{"formula": "HfTiO4", "space_group": "I4_1/a", "property": "relaxed structure and formation energy", "method": {"name": "r²SCAN", "program": "dft", "known_error": "On oxides and halides in our tests, it missed measured formation enthalpies by 0.07 eV per atom and volumes by 1% on average. Its competing phases and elements may have used one too. Put on one zero, their energies agreed within 0.13 meV per atom in nine of ten, but about one magnetic run in fifty ended in another state."}, "notes": ["A learned potential took the relaxation's first steps, and DFT finished it. No distortion of lower symmetry was looked for, except any that an order of spins or orbitals brings, so the crystal may be unstable against one.", "The values with spin–orbit coupling rest on a further run, with no atom moved. All the others leave it out.", "The hull is built from a list of measured and predicted phases of these elements, in the same method. Most of those were relaxed by a learned potential and then loosely by DFT, which in a few left the potential's cell as it was.", "In our tests the cohesive energies of 22 transition metals missed by 0.4 eV per atom on average, and a compound carries its elements' errors in proportion.", "The formation energy is relative to hcp Hf, ω-Ti (lower in r²SCAN than its usual form) and O₂ molecules.", "In a wide-gap oxide of Ti, V, Nb, Ta, Mo or W, the gap in r²SCAN is typically 0 to 15% below the measured edge of absorption, by our tests."], "caution": "Some of these results are doubtful; see the notes after them.", "structure": {"origin_choice": 2, "cell": {"a": 4.944, "c": 10.421}, "sites": [["Hf", "4a", 0, 0.25, 0.125], ["Ti", "4b", 0, 0.25, 0.625], ["O", "16f", 0.1862, 0.0172, 0.2885]], "relaxed_in": "r²SCAN", "before_relaxation": {"source": "a calculated one from the Alexandria database", "space_group": "I4_1/a", "origin_choice": 2, "cell": {"a": 4.974, "c": 10.491}, "sites": [["Hf", "4a", 0, 0.25, 0.125], ["Ti", "4b", 0, 0.25, 0.625], ["O", "16f", 0.1861, 0.0189, 0.2888]]}}, "values": {"formation_energy_eV_per_atom": -3.545, "energy_above_hull_meV_per_atom": 19, "cohesive_energy_eV_per_atom": 7.28, "band_gap_eV": 3.7, "gap_is_direct": false, "least_direct_gap_eV": 3.84, "density_g_per_cm3": 7.57, "volume_Å3_per_atom": 10.61, "magnetic_order": "none", "formation_energy_with_spin_orbit_eV_per_atom": -3.542, "band_gap_with_spin_orbit_eV": 3.7, "least_direct_gap_with_spin_orbit_eV": 3.84, "dimensions_of_bonding": 3, "is_polar": false, "nearest_neighbours_Å": {"Ti–O": 1.85, "Hf–O": 2.13}, "neighbours": {"Hf": "8 O (4 at 2.13 and 4 at 2.25 Å) [HfO₈ triangular dodecahedron]", "Ti": "4 O at 1.85 Å [TiO₄ tetrahedron, angles 104 to 122°]", "O": "1 Ti at 1.85 Å and 2 Hf at 2.13 and 2.25 Å"}, "shortest_distances_of_other_pairs_Å": {"Hf–Ti": 3.5, "Hf–Hf": 3.59, "Ti–Ti": 3.59}, "lowest_mixture_of_other_formulas": [{"formula": "HfO2", "space_group": "P2_1/c", "share_of_atoms": 0.5, "formation_energy_eV_per_atom": -3.802, "structure_is_from": "the Materials Project"}, {"formula": "TiO2", "space_group": "I4_1/amd", "share_of_atoms": 0.5, "formation_energy_eV_per_atom": -3.326, "structure_is_from": "the Materials Project"}], "energy_above_that_mixture_meV_per_atom": 19}, "measured": ["Measured on HfTiO4 (Pbcn): density 7.21 g/cm³.", "Measured on HfTiO4 (orthorhombic alpha-PbO2 type, disordered, Pbcn): formation enthalpy -2034 kJ/mol (powder, 298 K, oxide-melt solution calorimetry with tabulated oxide enthalpies).", "Measured on HfTiO4 (orthorhombic, Pbcn): optical gap 3.42 eV (film, as deposited, indirect allowed transition, XPS Hf:Ti 0.48:0.52, optical absorption).", "Measured on HfTiO4 (orthorhombic, Pbcn): optical gap 3.42 eV (film, annealed, indirect allowed transition, XPS Hf:Ti 0.38:0.62, optical absorption)."], "notes_on_the_results": {"notes": ["In a separate calculation of its elastic constants at 0 K, a strain lowered the structure's energy, so it came out mechanically unstable. These values are for it undistorted.", "The TiO₂ in the mixture lies 14 meV per atom below its usual form, which is in space group P4_2/mnm (COD 9001681).", "Another structure of this formula, one from the Materials Project in space group P1, lies 10 meV per atom above the crystal.", "No moments survive from a start with parallel spins.", "The band gap is indirect, from the zone-boundary point k = (0, 0, 1) to a point near k = (0.53, 0.47, 0.06). The least direct gap lies at a point near k = (0, 0, 0.88). Here k is in the reciprocal axes of the conventional cell."]}, "run_times": {"relaxation_and_ground_state": ["The learned potential PET-MAD, first guess at the structure, which DFT may not use (12 atoms): 11 s on 4 vCPUs (AMD EPYC).", "r²SCAN single point, 3 runs (12 atoms): from 6 s (4×4×4 k-mesh) to 9 s (288 k-points) on 4 vCPUs (AMD EPYC), summing to 22 s.", "r²SCAN relaxation (12 atoms, 75 k-points, 6 steps): 8 s on 4 vCPUs (Intel Xeon).", "r²SCAN single point with band energies, 3 runs (12 atoms, 75 k-points): from 4 s (bands at 9 k-points) to 11 s (bands at 80 k-points) on 4 vCPUs (AMD EPYC), summing to 23 s.", "r²SCAN+SOC single point with band energies (12 atoms, 4×4×4 k-mesh, bands at 12 k-points): 6 s on 16 vCPUs (AMD EPYC).", "Together these used 5.9 vCPU-minutes."]}}